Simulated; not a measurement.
{"formula": "Rb(HF)(H2PO4)", "space_group": "Pna2_1", "property": "Raman spectrum", "method": {"name": "harmonic modes at Γ, from force constants, Born charges and Raman tensors by perturbation theory in r²SCAN, with Placzek's formula for a powder's areas at 532 nm and 300 K, off resonance", "program": "The DFT code, with our own scripts for the modes, their symmetries and their areas", "known_error": "In our tests on 40 insulators, half of 110 measured Raman lines were met within 1.4%, and nine in ten within 7%; the line of largest area was the one that is measured strongest in 8 of 10 crystals (whose spectra we took from memory), and no efficiency was set against a measured one."}, "notes": ["Strongest means of largest area. Widths aren't calculated, and a narrow line may stand taller.", "Only a few kinds of bond are examined in naming a mode's motion, so it may also stretch others.", "The remaining notes are on the crystal's structure and ground state.", "The gap in r²SCAN is typically 20 to 30% too narrow, by our tests."], "caution": "Some of these results are doubtful; see the notes after them.", "structure": {"cell": {"a": 9.032, "b": 4.628, "c": 11.954}, "sites": [["Rb", "4a", 0.1544, 0.1307, 0], ["H", "4a", 0.1025, 0.8644, 0.2923], ["H", "4a", 0.1027, 0.2493, 0.595], ["H", "4a", 0.214, 0.6801, 0.7909], ["P", "4a", 0.0222, 0.4221, 0.2552], ["O", "4a", 0.0249, 0.4695, 0.6421], ["O", "4a", 0.0988, 0.6645, 0.3273], ["O", "4a", 0.1135, 0.673, 0.8292], ["O", "4a", 0.1287, 0.1684, 0.2474], ["F", "4a", 0.1579, 0.0996, 0.5492]], "relaxed_in": "r²SCAN", "starting_structure": "a measured one from the Crystallography Open Database"}, "values": {"lines_allowed_by_symmetry": 117, "strongest_line_cm-1": 2607, "strongest_line_percent_of_area": 18, "strongest_line_efficiency_1e-9_per_cm_per_sr": 35, "total_efficiency_1e-9_per_cm_per_sr": 190, "lines": [{"frequency_cm-1": 31, "symmetry": "A1", "area_percent_of_strongest": null, "kinetic_energy_and_motion": "Rb 41%, O 29%, F 16%"}, {"frequency_cm-1": 32, "symmetry": "A2", "area_percent_of_strongest": null, "kinetic_energy_and_motion": "Rb 68%, O 16%"}, {"frequency_cm-1": 38, "symmetry": "B2", "area_percent_of_strongest": null, "kinetic_energy_and_motion": "Rb 35%, F 31%, O 28%"}, {"frequency_cm-1": 45, "symmetry": "B1", "area_percent_of_strongest": null, "kinetic_energy_and_motion": "Rb 52%, F 44%"}, {"frequency_cm-1": 47, "symmetry": "A1", "area_percent_of_strongest": null, "kinetic_energy_and_motion": "Rb 67%, F 17%"}, {"frequency_cm-1": 51, "symmetry": "A1", "area_percent_of_strongest": 1, "kinetic_energy_and_motion": "O 38%, Rb 30%, P 18%; shifts H₂PO₄ groups"}, {"frequency_cm-1": 51, "symmetry": "B2", "area_percent_of_strongest": "<1", "kinetic_energy_and_motion": "F 45%, Rb 39%"}, {"frequency_cm-1": 52, "symmetry": "A2", "area_percent_of_strongest": 8, "kinetic_energy_and_motion": "F 54%, Rb 22%, O 17%; shifts HF groups"}, {"frequency_cm-1": 55, "symmetry": "B1", "area_percent_of_strongest": "<1", "kinetic_energy_and_motion": "O 48%, P 23%, Rb 18%; shifts H₂PO₄ groups"}, {"frequency_cm-1": 58, "symmetry": "A2", "area_percent_of_strongest": 2, "kinetic_energy_and_motion": "O 40%, F 29%, P 20%; shifts H₂PO₄ groups"}, {"frequency_cm-1": 62, "symmetry": "B2", "area_percent_of_strongest": "<1", "kinetic_energy_and_motion": "Rb 43%, F 27%, O 20%"}, {"frequency_cm-1": 62, "symmetry": "A2", "area_percent_of_strongest": 1, "kinetic_energy_and_motion": "O 39%, Rb 36%, P 18%; shifts H₂PO₄ groups"}, {"frequency_cm-1": 66, "symmetry": "A1", "area_percent_of_strongest": 8, "kinetic_energy_and_motion": "F 47%, O 30%"}, {"frequency_cm-1": 70, "symmetry": "B1", "area_percent_of_strongest": "<1", "kinetic_energy_and_motion": "F 31%, Rb 28%, O 26%"}, {"frequency_cm-1": 75, "symmetry": "B1", "area_percent_of_strongest": 1, "kinetic_energy_and_motion": "Rb 49%, O 25%, F 16%"}, {"frequency_cm-1": 77, "symmetry": "A2", "area_percent_of_strongest": "<1", "kinetic_energy_and_motion": "Rb 86%"}, {"frequency_cm-1": 83, "symmetry": "A1", "area_percent_of_strongest": 4, "kinetic_energy_and_motion": "Rb 34%, O 29%, F 23%"}, {"frequency_cm-1": 90, "symmetry": "B2", "area_percent_of_strongest": 1, "kinetic_energy_and_motion": "O 44%, Rb 35%"}, {"frequency_cm-1": 93, "symmetry": "B1", "area_percent_of_strongest": "<1", "kinetic_energy_and_motion": "O 50%, P 25%; shifts H₂PO₄ groups"}, {"frequency_cm-1": 93, "symmetry": "A2", "area_percent_of_strongest": "<1", "kinetic_energy_and_motion": "O 80%"}, {"frequency_cm-1": 94, "symmetry": "A1", "area_percent_of_strongest": "<1", "kinetic_energy_and_motion": "F 75%; shifts HF groups"}, {"frequency_cm-1": 95, "symmetry": "B2", "area_percent_of_strongest": 1, "kinetic_energy_and_motion": "O 45%, Rb 26%, F 23%"}, {"frequency_cm-1": 97, "symmetry": "B1", "area_percent_of_strongest": 1, "kinetic_energy_and_motion": "F 76%, Rb 16%; shifts HF groups"}, {"frequency_cm-1": 98, "symmetry": "A2", "area_percent_of_strongest": "<1", "kinetic_energy_and_motion": "O 38%, F 31%, Rb 28%"}, {"frequency_cm-1": 100, "symmetry": "B2", "area_percent_of_strongest": "<1", "kinetic_energy_and_motion": "F 42%, O 40%, Rb 18%"}, {"frequency_cm-1": 103, "symmetry": "A2", "area_percent_of_strongest": "<1", "kinetic_energy_and_motion": "F 61%, O 27%; shifts HF groups"}, {"frequency_cm-1": 108, "symmetry": "B2", "area_percent_of_strongest": "<1", "kinetic_energy_and_motion": "Rb 60%, O 29%"}, {"frequency_cm-1": 109, "symmetry": "B1", "area_percent_of_strongest": "<1", "kinetic_energy_and_motion": "O 78%; turns H₂PO₄ groups"}, {"frequency_cm-1": 111, "symmetry": "A1", "area_percent_of_strongest": "<1", "kinetic_energy_and_motion": "O 78%; turns H₂PO₄ groups"}, {"frequency_cm-1": 116, "symmetry": "B1", "area_percent_of_strongest": "<1", "kinetic_energy_and_motion": "Rb 70%, O 23%"}, {"frequency_cm-1": 121, "symmetry": "A1", "area_percent_of_strongest": "<1", "kinetic_energy_and_motion": "Rb 49%, O 40%"}, {"frequency_cm-1": 124, "symmetry": "A2", "area_percent_of_strongest": "<1", "kinetic_energy_and_motion": "O 49%, Rb 34%"}, {"frequency_cm-1": 125, "symmetry": "B2", "area_percent_of_strongest": "<1", "kinetic_energy_and_motion": "O 61%, F 20%, P 16%"}, {"frequency_cm-1": 136, "symmetry": "A1", "area_percent_of_strongest": 3, "kinetic_energy_and_motion": "O 92%; turns H₂PO₄ groups"}, {"frequency_cm-1": 137, "symmetry": "B1", "area_percent_of_strongest": 2, "kinetic_energy_and_motion": "O 95%; turns H₂PO₄ groups"}, {"frequency_cm-1": 161, "symmetry": "B2", "area_percent_of_strongest": 4, "kinetic_energy_and_motion": "O 84%; turns H₂PO₄ groups"}, {"frequency_cm-1": 164, "symmetry": "A2", "area_percent_of_strongest": "<1", "kinetic_energy_and_motion": "O 82%; turns H₂PO₄ groups"}, {"frequency_cm-1": 182, "symmetry": "A1", "area_percent_of_strongest": "<1", "kinetic_energy_and_motion": "O 76%, F 19%; turns H₂PO₄ groups"}, {"frequency_cm-1": 182, "symmetry": "B1", "area_percent_of_strongest": 3, "kinetic_energy_and_motion": "O 75%, F 19%; turns H₂PO₄ groups"}, {"frequency_cm-1": 256, "symmetry": "A2", "area_percent_of_strongest": 1, "kinetic_energy_and_motion": "O 63%, P 18%, F 16%"}, {"frequency_cm-1": 256, "symmetry": "B2", "area_percent_of_strongest": "<1", "kinetic_energy_and_motion": "O 65%, P 19%"}, {"frequency_cm-1": 317, "symmetry": "B2", "area_percent_of_strongest": 1, "kinetic_energy_and_motion": "O 72%, F 24%; bends H₂PO₄ groups"}, {"frequency_cm-1": 321, "symmetry": "A2", "area_percent_of_strongest": "<1", "kinetic_energy_and_motion": "O 72%, F 22%; bends H₂PO₄ groups"}, {"frequency_cm-1": 334, "symmetry": "A1", "area_percent_of_strongest": 6, "kinetic_energy_and_motion": "O 63%, F 34%"}, {"frequency_cm-1": 342, "symmetry": "B1", "area_percent_of_strongest": 1, "kinetic_energy_and_motion": "O 70%, F 27%"}, {"frequency_cm-1": 375, "symmetry": "A1", "area_percent_of_strongest": 7, "kinetic_energy_and_motion": "O 71%, F 17%; bends H₂PO₄ groups"}, {"frequency_cm-1": 379, "symmetry": "B1", "area_percent_of_strongest": "<1", "kinetic_energy_and_motion": "O 63%, F 26%; bends H₂PO₄ groups"}, {"frequency_cm-1": 387, "symmetry": "A2", "area_percent_of_strongest": 2, "kinetic_energy_and_motion": "O 66%, F 23%"}, {"frequency_cm-1": 387, "symmetry": "B2", "area_percent_of_strongest": 1, "kinetic_energy_and_motion": "O 66%, F 22%; bends H₂PO₄ groups"}, {"frequency_cm-1": 395, "symmetry": "A2", "area_percent_of_strongest": 2, "kinetic_energy_and_motion": "O 93%; bends H₂PO₄ groups"}, {"frequency_cm-1": 396, "symmetry": "B2", "area_percent_of_strongest": 3, "kinetic_energy_and_motion": "O 91%; bends H₂PO₄ groups"}, {"frequency_cm-1": 415, "symmetry": "A1", "area_percent_of_strongest": 18, "kinetic_energy_and_motion": "O 94%; bends H₂PO₄ groups"}, {"frequency_cm-1": 415, "symmetry": "B1", "area_percent_of_strongest": 3, "kinetic_energy_and_motion": "O 94%; bends H₂PO₄ groups"}, {"frequency_cm-1": 491, "symmetry": "A1", "area_percent_of_strongest": 17, "kinetic_energy_and_motion": "O 69%, P 27%; bends H₂PO₄ groups"}, {"frequency_cm-1": 491, "symmetry": "B1", "area_percent_of_strongest": "<1", "kinetic_energy_and_motion": "O 69%, P 27%; bends H₂PO₄ groups"}, {"frequency_cm-1": 505, "symmetry": "A2", "area_percent_of_strongest": "<1", "kinetic_energy_and_motion": "O 71%, P 23%; bends H₂PO₄ groups"}, {"frequency_cm-1": 505, "symmetry": "B2", "area_percent_of_strongest": "<1", "kinetic_energy_and_motion": "O 71%, P 23%; bends H₂PO₄ groups"}, {"frequency_cm-1": 532, "symmetry": "A1", "area_percent_of_strongest": 10, "kinetic_energy_and_motion": "O 75%, P 19%; bends H₂PO₄ groups"}, {"frequency_cm-1": 533, "symmetry": "B1", "area_percent_of_strongest": "<1", "kinetic_energy_and_motion": "O 75%, P 19%; bends H₂PO₄ groups"}, {"frequency_cm-1": 536, "symmetry": "A2", "area_percent_of_strongest": "<1", "kinetic_energy_and_motion": "O 76%, P 19%; bends H₂PO₄ groups"}, {"frequency_cm-1": 539, "symmetry": "B2", "area_percent_of_strongest": "<1", "kinetic_energy_and_motion": "O 77%, P 18%; bends H₂PO₄ groups"}, {"frequency_cm-1": 548, "symmetry": "B1", "area_percent_of_strongest": 3, "kinetic_energy_and_motion": "O 65%, P 24%; bends H₂PO₄ groups"}, {"frequency_cm-1": 549, "symmetry": "A1", "area_percent_of_strongest": 12, "kinetic_energy_and_motion": "O 63%, P 25%; bends H₂PO₄ groups"}, {"frequency_cm-1": 566, "symmetry": "B2", "area_percent_of_strongest": "<1", "kinetic_energy_and_motion": "O 68%, P 22%; bends H₂PO₄ groups"}, {"frequency_cm-1": 567, "symmetry": "A2", "area_percent_of_strongest": 1, "kinetic_energy_and_motion": "O 66%, P 23%; bends H₂PO₄ groups"}, {"frequency_cm-1": 877, "symmetry": "B2", "area_percent_of_strongest": "<1", "kinetic_energy_and_motion": "H 86%; bends H₂PO₄ groups"}, {"frequency_cm-1": 881, "symmetry": "A2", "area_percent_of_strongest": "<1", "kinetic_energy_and_motion": "H 86%; bends H₂PO₄ groups"}, {"frequency_cm-1": 896, "symmetry": "A1", "area_percent_of_strongest": "<1", "kinetic_energy_and_motion": "H 90%; bends H₂PO₄ groups"}, {"frequency_cm-1": 896, "symmetry": "B1", "area_percent_of_strongest": "<1", "kinetic_energy_and_motion": "H 89%; bends H₂PO₄ groups"}, {"frequency_cm-1": 909, "symmetry": "A2", "area_percent_of_strongest": "<1", "kinetic_energy_and_motion": "O 84%; stretches P–O symmetrically"}, {"frequency_cm-1": 910, "symmetry": "B2", "area_percent_of_strongest": "<1", "kinetic_energy_and_motion": "O 85%; stretches P–O symmetrically"}, {"frequency_cm-1": 930, "symmetry": "A1", "area_percent_of_strongest": 62, "kinetic_energy_and_motion": "O 81%; stretches P–O symmetrically"}, {"frequency_cm-1": 936, "symmetry": "B1", "area_percent_of_strongest": 3, "kinetic_energy_and_motion": "O 62%, H 31%; stretches P–O"}, {"frequency_cm-1": 939, "symmetry": "A1", "area_percent_of_strongest": 3, "kinetic_energy_and_motion": "H 45%, O 36%, P 19%"}, {"frequency_cm-1": 940, "symmetry": "B1", "area_percent_of_strongest": 3, "kinetic_energy_and_motion": "O 59%, H 26%, P 16%; stretches P–O"}, {"frequency_cm-1": 960, "symmetry": "B2", "area_percent_of_strongest": 2, "kinetic_energy_and_motion": "O 51%, P 37%; stretches P–O antisymmetrically"}, {"frequency_cm-1": 960, "symmetry": "A2", "area_percent_of_strongest": "<1", "kinetic_energy_and_motion": "O 53%, P 37%; stretches P–O"}, {"frequency_cm-1": 976, "symmetry": "A1", "area_percent_of_strongest": 8, "kinetic_energy_and_motion": "O 40%, H 32%, P 28%; stretches P–O"}, {"frequency_cm-1": 978, "symmetry": "B1", "area_percent_of_strongest": "<1", "kinetic_energy_and_motion": "O 38%, H 34%, P 28%; stretches P–O antisymmetrically"}, {"frequency_cm-1": 979, "symmetry": "A2", "area_percent_of_strongest": "<1", "kinetic_energy_and_motion": "H 87%; bends H₂PO₄ groups"}, {"frequency_cm-1": 980, "symmetry": "B2", "area_percent_of_strongest": 1, "kinetic_energy_and_motion": "H 86%; bends H₂PO₄ groups"}, {"frequency_cm-1": 1003, "symmetry": "A1", "area_percent_of_strongest": 36, "kinetic_energy_and_motion": "O 54%, H 23%, P 23%; stretches P–O"}, {"frequency_cm-1": 1008, "symmetry": "B1", "area_percent_of_strongest": 7, "kinetic_energy_and_motion": "O 53%, P 27%, H 20%; stretches P–O"}, {"frequency_cm-1": 1064, "symmetry": "B2", "area_percent_of_strongest": "<1", "kinetic_energy_and_motion": "H 50%, O 33%, P 17%"}, {"frequency_cm-1": 1070, "symmetry": "A2", "area_percent_of_strongest": "<1", "kinetic_energy_and_motion": "H 43%, O 37%, P 20%; stretches P–O"}, {"frequency_cm-1": 1077, "symmetry": "A1", "area_percent_of_strongest": "<1", "kinetic_energy_and_motion": "H 95%; turns HF groups"}, {"frequency_cm-1": 1081, "symmetry": "A2", "area_percent_of_strongest": 2, "kinetic_energy_and_motion": "H 59%, O 26%"}, {"frequency_cm-1": 1081, "symmetry": "B1", "area_percent_of_strongest": "<1", "kinetic_energy_and_motion": "H 96%; turns HF groups"}, {"frequency_cm-1": 1089, "symmetry": "B2", "area_percent_of_strongest": "<1", "kinetic_energy_and_motion": "H 65%, O 22%; turns HF groups"}, {"frequency_cm-1": 1106, "symmetry": "B1", "area_percent_of_strongest": "<1", "kinetic_energy_and_motion": "H 97%; turns HF groups"}, {"frequency_cm-1": 1107, "symmetry": "A1", "area_percent_of_strongest": "<1", "kinetic_energy_and_motion": "H 97%; turns HF groups"}, {"frequency_cm-1": 1114, "symmetry": "A2", "area_percent_of_strongest": "<1", "kinetic_energy_and_motion": "H 95%; turns HF groups"}, {"frequency_cm-1": 1117, "symmetry": "B2", "area_percent_of_strongest": "<1", "kinetic_energy_and_motion": "H 82%; turns HF groups"}, {"frequency_cm-1": 1137, "symmetry": "A1", "area_percent_of_strongest": 5, "kinetic_energy_and_motion": "O 55%, P 33%; stretches P–O"}, {"frequency_cm-1": 1138, "symmetry": "A2", "area_percent_of_strongest": "<1", "kinetic_energy_and_motion": "O 51%, P 34%; stretches P–O"}, {"frequency_cm-1": 1150, "symmetry": "B2", "area_percent_of_strongest": 3, "kinetic_energy_and_motion": "O 49%, P 33%, H 18%; stretches P–O antisymmetrically"}, {"frequency_cm-1": 1170, "symmetry": "B1", "area_percent_of_strongest": "<1", "kinetic_energy_and_motion": "O 47%, P 27%, H 26%; stretches P–O"}, {"frequency_cm-1": 1228, "symmetry": "A1", "area_percent_of_strongest": "<1", "kinetic_energy_and_motion": "H 93%; bends H₂PO₄ groups"}, {"frequency_cm-1": 1229, "symmetry": "B1", "area_percent_of_strongest": "<1", "kinetic_energy_and_motion": "H 93%; bends H₂PO₄ groups"}, {"frequency_cm-1": 1247, "symmetry": "B2", "area_percent_of_strongest": "<1", "kinetic_energy_and_motion": "H 93%; bends H₂PO₄ groups"}, {"frequency_cm-1": 1253, "symmetry": "A2", "area_percent_of_strongest": "<1", "kinetic_energy_and_motion": "H 94%; bends H₂PO₄ groups"}, {"frequency_cm-1": 1256, "symmetry": "A2", "area_percent_of_strongest": "<1", "kinetic_energy_and_motion": "H 87%; bends H₂PO₄ groups"}, {"frequency_cm-1": 1261, "symmetry": "B2", "area_percent_of_strongest": "<1", "kinetic_energy_and_motion": "H 83%; bends H₂PO₄ groups"}, {"frequency_cm-1": 1276, "symmetry": "A1", "area_percent_of_strongest": 2, "kinetic_energy_and_motion": "H 83%; bends H₂PO₄ groups"}, {"frequency_cm-1": 1306, "symmetry": "B1", "area_percent_of_strongest": "<1", "kinetic_energy_and_motion": "H 68%, O 17%, P 15%; bends H₂PO₄ groups"}, {"frequency_cm-1": 2299, "symmetry": "A1", "area_percent_of_strongest": 13, "kinetic_energy_and_motion": "H 92%; stretches H–F"}, {"frequency_cm-1": 2320, "symmetry": "A2", "area_percent_of_strongest": 6, "kinetic_energy_and_motion": "H 92%; stretches H–F"}, {"frequency_cm-1": 2330, "symmetry": "B2", "area_percent_of_strongest": 9, "kinetic_energy_and_motion": "H 92%; stretches H–F"}, {"frequency_cm-1": 2353, "symmetry": "B1", "area_percent_of_strongest": 6, "kinetic_energy_and_motion": "H 93%; stretches H–F"}, {"frequency_cm-1": 2607, "symmetry": "A1", "area_percent_of_strongest": 100, "kinetic_energy_and_motion": "H 93%; stretches O–H"}, {"frequency_cm-1": 2607, "symmetry": "B1", "area_percent_of_strongest": 7, "kinetic_energy_and_motion": "H 93%; stretches O–H"}, {"frequency_cm-1": 2680, "symmetry": "B2", "area_percent_of_strongest": 2, "kinetic_energy_and_motion": "H 92%; stretches O–H"}, {"frequency_cm-1": 2683, "symmetry": "A2", "area_percent_of_strongest": 6, "kinetic_energy_and_motion": "H 92%; stretches O–H"}, {"frequency_cm-1": 2762, "symmetry": "A1", "area_percent_of_strongest": 84, "kinetic_energy_and_motion": "H 92%; stretches O–H"}, {"frequency_cm-1": 2774, "symmetry": "B1", "area_percent_of_strongest": 22, "kinetic_energy_and_motion": "H 92%; stretches O–H"}, {"frequency_cm-1": 2833, "symmetry": "B2", "area_percent_of_strongest": 1, "kinetic_energy_and_motion": "H 93%; stretches O–H"}, {"frequency_cm-1": 2853, "symmetry": "A2", "area_percent_of_strongest": 2, "kinetic_energy_and_motion": "H 93%; stretches O–H"}], "optical_modes_by_where_symmetry_allows_them": {"Raman": "30A2", "Raman and infrared": "29A1 + 29B1 + 29B2"}, "mean_electronic_permittivity": 2.15}, "ground_state": {"method": "r²SCAN", "program": "dft", "energy_above_hull_meV_per_atom": 0, "magnetic_order": "none"}, "notes_on_the_results": {"notes": ["Its lines under 50 cm⁻¹ aren't counted among the strongest, in the shares or in the efficiencies. They lie close to the laser's own line, and their areas go nearly as the inverse square of an unsure frequency. As calculated, and in percent of the strongest line above 50 cm⁻¹, those areas are 7 at 31, under 1 at 32, 9 at 38, under 1 at 45 and 9 at 47 cm⁻¹.", "The line at 2762 cm⁻¹ is 84% as strong as the strongest, so a small error could make them change places.", "In the vibration at 2607 cm⁻¹, with the largest move of an atom taken as 0.1 Å, the first-order changes of length include −0.09 to +0.11 Å for O–H (1.02 Å long).", "For the three strongest lines above 50 cm⁻¹, the sites with at least 15% of the kinetic energy are: H3 (56%) and H1 (37%) in the A1 line at 2607 cm⁻¹; H1 (56%) and H3 (36%) in the A1 line at 2762 cm⁻¹; O2 (37%) and O3 (20%) in the A1 line at 930 cm⁻¹. An element's sites are numbered in the structure's order.", "Polar modes are given at their transverse frequencies, with only the Raman area that is scattered within about 15 cm⁻¹ of those. Their longitudinal and oblique waves scatter at other frequencies, up to 2883 cm⁻¹, and are left out of the lines, the total and the shares.", "In its harmonic spectrum, by frozen waves, a mode at Γ or on the zone's boundary is too soft, beside the calculation's noise, to be sure of its frequency or that it's real."]}, "run_times": {"this_property": ["r²SCAN DFPT Γ-point phonons, permittivity and Born charges with their ground state (40 atoms, 24 k-points, further k-points of its own for the field's response): 2.4 min on 16 vCPUs (Intel Xeon).", "r²SCAN DFPT Raman tensors and χ⁽²⁾ with their ground state (40 atoms, 16 k-points, 30-point k-mesh for the density and further k-points of its own for the field's response): 69 s on 16 vCPUs (AMD EPYC).", "Together these used 56 vCPU-minutes."]}}